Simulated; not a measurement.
{"formula": "Dy2V2O7", "space_group": "Fd-3m", "property": "magnetic ground state among collinear orders", "method": {"name": "r²SCAN+U (U = 1 eV on V)", "program": "our DFT code", "known_error": "On oxides and halides with a U in our tests, it told rightly whether a magnet has a net moment or is an antiferromagnet in 158 of 184, missed measured ordered moments by 0.3 μB on average, and gave an order to 10 of 11 that really have none. Its competing phases and elements may have used one too. Put on one zero, their energies agreed within 0.13 meV per atom in nine of ten, but about one magnetic run in fifty ended in another state."}, "notes": ["The moments are spins alone, and a site's is that within a sphere whose radius is about 0.4 of its atom's shortest bond.", "Dy is calculated as trivalent, with its 4f electrons held in the core, so their moment and levels are left out. Its PAW file is pslibrary's, regenerated with an added f projector that was set by agreement with VASP.", "A U can give moments to a compound with one d electron that really has none, as it does the metal SrVO₃, and VO₂, whose ions really pair."], "caution": "Some of these results are doubtful; see the notes after them.", "values": {"magnetic_order_without_4f_moments": "ferromagnetic", "kind_of_order_is_decided_in_this_method": true, "net_moment_without_4f_moments_μB_per_formula_unit": 2.0, "magnetisation_without_4f_moments_T": 0.19, "site_moments_without_4f_moments_μB": {"V": 0.85}, "list_of_orders": [{"order": "parallel spins", "energy_meV_per_magnetic_atom": 0}, {"order": "spins opposed in 1/4 of the V–V pairs at 3.53 Å and half at 6.12 Å", "energy_meV_per_magnetic_atom": 5.9}, {"order": "spins opposed in 1/3 of the V–V pairs at 3.53 Å and 2/3 at 6.12 Å", "energy_meV_per_magnetic_atom": 7.9}, {"order": "spins opposed in 2/3 of the V–V pairs at 3.53 Å and 2/3 at 6.12 Å", "energy_meV_per_magnetic_atom": 14.3}]}, "structure": {"origin_choice": 2, "cell": {"a": 9.994}, "sites": [["Dy", "16c", 0, 0, 0], ["V", "16d", 0.5, 0.5, 0.5], ["O", "8a", 0.125, 0.125, 0.125], ["O", "48f", 0.4197, 0.125, 0.125]], "relaxed_in": "r²SCAN+U (U = 1 eV on V)", "starting_structure": "a calculated one from the Materials Project"}, "ground_state": {"method": "r²SCAN+U", "program": "our DFT code", "energy_above_hull_meV_per_atom": 46}, "notes_on_the_results": {"notes": ["By their coarse meshes of k-points, the list's energies can be several meV off.", "Learned potentials relaxed some other structures of this formula and put them higher, and DFT didn't calculate them, so one may still be lower.", "This is the lowest state found from six collinear starts. The list's distances and energies, per V, are from rougher runs with fewer k-points, on the structure relaxed from parallel spins. With the full k-points, and relaxed only where that promised a gain, the best other state lies 5.9 meV per V higher. The list leaves out further states, from +14.8 up.", "The electrons with a U may settle in several states, and this is the lowest that a search found in this cell."]}}